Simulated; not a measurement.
{"formula": "Tl2CaPaS4", "space_group": "P2/m", "property": "relaxed structure and formation energy", "method": {"name": "r²SCAN+rVV10", "program": "dft", "known_error": "On compounds of Pa to Cm in our tests, with or without rVV10, it missed over 50 measured formation enthalpies by 0.07 to 0.08 eV per atom and 147 volumes by 2.2% on average. Its competing phases and elements may have used any of our builds. Put on one zero, their energies agreed within 0.13 meV per atom in nine of ten, but about one magnetic run in fifty ended in another state."}, "notes": ["A learned potential took the relaxation's first steps, and DFT finished it. No distortion of lower symmetry was looked for, except any that an order of spins or orbitals brings, so the crystal may be unstable against one.", "The hull is built from a list of measured and predicted phases of these elements, in the same method. Most of those were relaxed by a learned potential and then loosely by DFT, which in a few left the potential's cell as it was.", "In our tests the cohesive energies of Th to Cm missed by up to 1 eV per atom.", "Without spin–orbit coupling, which lowers free atoms of Tl, Pb, Bi and Po, the cohesive energy is too high.", "The states at the Fermi level are averaged over about 0.1 eV.", "A label such as Tl1 counts that element's sites, in the structure's order.", "The formation energy is relative to hcp Tl, fcc Ca, tetragonal Pa and orthorhombic S₈.", "Our list of phases has no other structure of this formula, so none was compared.", "Few compounds of Pa have been made, so a missing competing phase is likelier than usual.", "A partly filled 5f shell has several states in r²SCAN, and a calculation can end in one that is up to 0.1 eV per atom above the lowest, with another gap and another ranking of the magnetic orders.", "The moments on protactinium are the spins alone, without the orbital moment, which opposes the spin and is usually as large or larger. The real moments on protactinium, and their order, may be quite different, or they may vanish.", "Protactinium has no stable isotope, so this crystal is radioactive.", "r²SCAN+rVV10 can give a metal moments that are too large, or that the real one lacks, and can choose the wrong order."], "caution": "Some of these results are doubtful; see the notes after them.", "structure": {"cell": {"a": 7.023, "b": 4.032, "c": 7.813, "beta": 107.08}, "sites": [["Tl", "1a", 0, 0, 0], ["Tl", "1e", 0.5, 0.5, 0], ["Ca", "1f", 0, 0.5, 0.5], ["Pa", "1g", 0.5, 0, 0.5], ["S", "2m", 0.2485, 0, 0.7004], ["S", "2n", 0.2741, 0.5, 0.2964]], "relaxed_in": "r²SCAN+rVV10", "before_relaxation": {"source": "a calculated one from the Alexandria database", "space_group": "P2/m", "cell": {"a": 7.091, "b": 4.095, "c": 7.883, "beta": 107.23}, "sites": [["Tl", "1a", 0, 0, 0], ["Tl", "1e", 0.5, 0.5, 0], ["Ca", "1f", 0, 0.5, 0.5], ["Pa", "1g", 0.5, 0, 0.5], ["S", "2m", 0.249, 0, 0.6972], ["S", "2n", 0.2804, 0.5, 0.3022]]}}, "values": {"formation_energy_eV_per_atom": -1.499, "energy_above_hull_meV_per_atom": 30, "cohesive_energy_eV_per_atom": 4.76, "band_gap_eV": 0.0, "states_at_fermi_level_per_eV_per_atom": 0.23, "unenhanced_sommerfeld_coefficient_mJ_per_K2_per_mol_of_atoms": 0.54, "density_g_per_cm3": 6.35, "volume_Å3_per_atom": 26.44, "magnetic_order": "antiferromagnetic", "kind_of_order_is_decided_in_this_method": false, "net_moment_μB_per_formula_unit": 0.0, "formation_energy_with_spin_orbit_eV_per_atom": -1.464, "band_gap_with_spin_orbit_eV": 0.0, "states_at_fermi_level_with_spin_orbit_per_eV_per_atom": null, "dimensions_of_bonding": 3, "is_polar": false, "nearest_neighbours_Å": {"Pa–S": 2.68, "Ca–S": 2.82, "Tl–S": 3.17}, "neighbours": {"Tl1": "6 S (4 at 3.24 and 2 at 3.31 Å) [TlS₆ octahedron, angles 77 to 103°]", "Tl2": "6 S (2 at 3.17 and 4 at 3.20 Å) [TlS₆ octahedron, angles 76 to 104°]", "Ca": "6 S (4 at 2.82 and 2 at 2.84 Å) [CaS₆ octahedron, angles 84 to 96°]", "Pa": "6 S (2 at 2.68 and 4 at 2.76 Å) [PaS₆ octahedron, angles 86 to 94°]", "S1": "1 Pa at 2.68 Å, 2 Ca at 2.82 Å and 3 Tl (2 at 3.20 and 1 at 3.31 Å)", "S2": "2 Pa at 2.76 Å, 1 Ca at 2.84 Å and 3 Tl (1 at 3.17 and 2 at 3.24 Å)"}, "lowest_mixture_of_other_formulas": [{"formula": "Tl4PaS4", "space_group": "C2/m", "share_of_atoms": 0.562, "formation_energy_eV_per_atom": -0.97, "structure_is_by_analogy": true}, {"formula": "CaS", "space_group": "Fm-3m", "share_of_atoms": 0.25, "formation_energy_eV_per_atom": -2.485, "structure_is_from": "the Materials Project"}, {"formula": "PaS2", "space_group": "P-62m", "share_of_atoms": 0.188, "formation_energy_eV_per_atom": -1.935, "structure_is_by_analogy": true}], "energy_above_that_mixture_meV_per_atom": 30}, "notes_on_the_results": {"notes": ["The values with spin–orbit coupling rest on a further run, with no atom moved and the spins started along c. All the others leave it out. With Pa to Cm we haven't tested the coupling's effect on the formation energy against measurement, and it can differ much between functionals and between programs. The states vary steeply with energy near the Fermi level, so their average can be far from the density at that level itself.", "Through its 6 S, Tl1 shares edges with 6 Tl, 4 Ca and 2 Pa, and corners with 6 Pa. Through its 6 S, Tl2 shares edges with 6 Tl, 2 Ca and 4 Pa, and corners with 6 Ca. Through its 6 S, Ca shares edges with 6 Tl, 2 Ca and 4 Pa, and corners with 6 Tl. Through its 6 S, Pa shares edges with 6 Tl, 4 Ca and 2 Pa, and corners with 6 Tl.", "The magnetic order is undecided, since the lowest states are too close to rank with confidence.", "It has no gap, as the valence and conduction bands overlap, by at least 0.30 eV. r²SCAN puts the filled 5f levels of protactinium too high and the empty ones too low, which can close a gap.", "With spin–orbit coupling it has no gap, as the valence and conduction bands overlap by at least 0.22 eV. Without it there is none, as they overlap by at least 0.30 eV. The two overlaps come from different k-points, so a change in them needn't all be the coupling's."]}, "run_times": {"relaxation_and_ground_state": ["The learned potential PET-MAD, first guess at the structure, which DFT may not use (8 atoms): 12 s on 4 vCPUs (Intel Xeon).", "r²SCAN+rVV10 single point, 2 runs (8 atoms): 13 s (48 k-points, spin-polarised) and 14 s (210 k-points, light settings) on 4 vCPUs (Intel Xeon).", "r²SCAN+rVV10 single point, 13 runs (spin-polarised, light settings): from 9 s (8 atoms, 240 k-points) to 67 s (32 atoms, 60 k-points) on 16 vCPUs, summing to 4.2 min.", "r²SCAN+rVV10 relaxation, 4 runs (spin-polarised): from 35 s (8 atoms, 168 k-points, 6 steps) to 75 s (8 atoms, 420 k-points, 4 steps) on 16 vCPUs (Intel Xeon), summing to 3.8 min.", "r²SCAN+rVV10 single point with band energies, 2 runs (16 atoms, 216 k-points, spin-polarised): 40 s (bands at 10 k-points) and 81 s (bands at 154 k-points) on 16 vCPUs (Intel Xeon).", "r²SCAN+rVV10 single point with density of states (16 atoms, 56 k-points, 448-point k-mesh for the density of states, spin-polarised): 37 s on 16 vCPUs (Intel Xeon).", "r²SCAN+rVV10+SOC single point with density of states (16 atoms, 56 k-points, 448-point k-mesh for the density of states): 3.4 min on 16 vCPUs (Intel Xeon).", "r²SCAN+rVV10+SOC single point with band energies (16 atoms, 56 k-points, bands at 14 k-points): 27 s on 16 vCPUs (AMD EPYC).", "Together these used 3.9 vCPU-hours."]}}